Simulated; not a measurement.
{"formula": "Sc3ZnAl3Ge2", "space_group": "P-62m", "property": "electric field gradients and quadrupole couplings", "method": {"name": "r²SCAN", "program": "dft", "known_error": "In our tests on 74 crystals, 83 quadrupole couplings of various elements lay typically 10% from the measured ones, and within 25% four times in five, though small ones can be far off."}, "notes": ["The gradients are for atoms at rest. Vzz is the tensor's principal value of largest size. A coupling is the size of eQVzz/h, for the isotope's tabulated quadrupole moment Q (Stone, IAEA, INDC(NDS)-0833, 2021)."], "caution": "Some of these results are doubtful; see the notes after them.", "values": {"sites": {"Sc": {"Vzz_1e21_V_per_m2": 0.76, "asymmetry": 0.38, "isotope": "45Sc", "quadrupole_coupling_size_MHz": 4.07, "highest_NQR_line_MHz": 0.858}, "Zn": {"Vzz_1e21_V_per_m2": -1.98, "asymmetry": 0.0, "isotope": "67Zn", "quadrupole_coupling_size_MHz": 5.83, "highest_NQR_line_MHz": 1.75}, "Al": {"Vzz_1e21_V_per_m2": 0.46, "asymmetry": 0.44, "Vzz_axis": "at right angles to c", "isotope": "27Al", "quadrupole_coupling_size_MHz": 1.64, "highest_NQR_line_MHz": 0.474}, "Ge": {"Vzz_1e21_V_per_m2": -6.1, "asymmetry": 0.0, "isotope": "73Ge", "quadrupole_coupling_size_MHz": 28.9, "highest_NQR_line_MHz": 4.82}}}, "structure": {"cell": {"a": 6.797, "c": 3.948}, "sites": [["Sc", "3f", 0.4003, 0, 0], ["Zn", "1a", 0, 0, 0], ["Al", "3g", 0.7551, 0, 0.5], ["Ge", "2d", "1/3", "2/3", 0.5]], "relaxed_in": "r²SCAN", "starting_structure": "a calculated one from the Alexandria database"}, "ground_state": {"method": "r²SCAN", "program": "dft", "energy_above_hull_meV_per_atom": 6, "magnetic_order": "none"}, "notes_on_the_results": {"notes": ["By Löwdin's projections, Al's p orbital along the axis of Vzz holds 0.77 electrons, and the two across it 0.88 each on average. These counts move charge from anions to cations, so they compare only between sites with like neighbours, and to about 0.03 electron. In our tests an imbalance of under 0.2 electron followed the gradient poorly.", "At Sc, Zn and Ge, a coarser mesh of k-points may change the gradient by up to a quarter, or by 0.04 × 10²¹ V/m² where it is small."]}, "run_times": {"this_property": ["r²SCAN single point with electric field gradients (9 atoms, 3,024 k-points): 14 s on 16 vCPUs (AMD EPYC).", "r²SCAN single point with electric field gradients (9 atoms, 1,600 k-points): 36 s on 4 vCPUs (AMD EPYC).", "r²SCAN single point (9 atoms, 832 k-points): 26 s on 4 vCPUs (AMD EPYC).", "Together these used 7.9 vCPU-minutes."]}}